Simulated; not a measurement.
{"property": "core-level binding energies and their shifts (XPS)", "molecule": "MeNCH2", "molecule_name": "N-methylmethanimine", "structure_from": "One conformer of a single free molecule, which r²SCAN+rVV10 in our DFT code relaxed from the learned potential OrbMol's. Some such vapours are largely dimers, and some of these compounds may never have been made.", "definition": "A binding energy is the energy that takes one electron out of that atom's core shell, with the other electrons relaxed and the nuclei held, as in the main line of an X-ray photoelectron spectrum (XPS). It counts from the vacuum level. A shift is this line less the other, so that a positive one is a higher binding energy. Its initial-state part is the change in the depth of the shell's Kohn–Sham level without a hole, and its final-state part is the rest, which is negative where the hole is better screened. Satellites, multiplets and vibrations are left out.", "method": "Plane-wave PAW DFT in VASP 6.6.1, in r²SCAN, HSE06, RPBE and PBEsol, all on that one structure, with a cutoff of 450 eV, real-space projectors, Gaussian smearing of 0.05 eV and a cube 14 Å wide, with the Coulomb kernel cut off. The PAW files are C, N_GW and H. Each energy is the difference of two self-consistent total energies, with and without the hole (ΔSCF). The hole is spherical and has no spin, and the rest of the core is frozen. The runs have no spin. The electron leaves the molecule. With a hole the bands' fillings are held, with few or no empty bands, so VASP's warnings of too few bands and of their order are expected. The energy is minimised until a step gains under 3 meV, or for at most 40 steps (twice, if those still gain over 30), in PBEsol from the ground state's orbitals, and then in each other functional from the last one's. That aims at the state which grows out of the ground state, though where the hole pulls an empty level down, electrons can drift into it. Charges are Bader's, from critic2, and count the hole's own. They're only a rough guide to a shift, since a hole makes its atom's basin swell, and the border between two atoms of one element moves easily.", "scale": "The calculation gives only differences, so each functional is made to match one measured line of each element, which no shift depends on: C 1s at 290.84 eV in CH4 gas (as given by Wang and Chong, 2025); N 1s at 405.52 eV in NH3 gas (as given by Jana and Herbert, 2023).", "known_errors": "Our lab check was on free molecules. r²SCAN missed 90 measured shifts between two gases or two atoms of one by 0.14 eV on average, or 7% of their mean size (HSE06 by 0.16 eV, RPBE by 0.21 eV and PBEsol by 0.17 eV), and by 0.8 at most, and had the right sign in 86 of the 86 of 0.2 eV or more. That met our own marks. On the molecules by which we chose the PAW files, r²SCAN's shifts differed on average from those of all-electron PySCF, whose whole core relaxes, by 0.05 eV for C (1%; 10 molecules; 0.03 eV in the final-state part alone) and 0.04 eV for N (1%; 8 molecules; 0.02 eV in the final-state part alone). A line also depends on its structure: bonds 0.02 Å shorter moved one molecule's Hf 4f by 0.22 eV.", "second_code": "PySCF repeated the shifts on the same structures, also with a spherical hole that has no spin, but always in the line's own shell, and with the whole core relaxed. Its r²SCAN has all electrons, scalar relativity (X2C), and Dyall's triple-zeta basis, with its core functions on the hole's atom. That missed 84 of our check's measured shifts by 0.14 eV on average, or 7%, where VASP's r²SCAN missed them by 0.13. Its CCSD(T) correlates the valence of a Hartree–Fock state, in which our own script holds the hole as a fixed potential. It has no relativity, and def2-TZVP, which is uncontracted on the hole's atom. That missed 59 of our check's measured shifts by 0.07 eV on average, or 3%, where VASP's r²SCAN missed them by 0.10.", "lines": [{"line": "C 1s", "atom": "C1", "which_is": "C bonded to 3 H and N", "atoms_like_it_with_itself": 1, "bond_lengths_ang": {"H": [1.09, 1.09, 1.1], "N": [1.44]}, "binding_energy_eV": {"r²SCAN": 291.6, "HSE06": 291.61, "RPBE": 291.55, "PBEsol": 291.62}, "shifts": [{"from": "free CH4's C bonded to 4 H", "eV": {"r²SCAN": 0.76, "HSE06": 0.77, "RPBE": 0.71, "PBEsol": 0.78}, "initial-state_part_in_r²SCAN_eV": 1.18, "final-state_part_in_r²SCAN_eV": -0.42}], "that_shift_in_PySCF": {"eV": {"r²SCAN": 0.75, "CCSD(T)": 0.77}}, "in_r²SCAN": {"bader_charge_without_and_with_the_hole_e": [0.4, -0.75]}}, {"line": "N 1s", "atom": "N2", "which_is": "N bonded to 2 C", "atoms_like_it_with_itself": 1, "bond_lengths_ang": {"C": [1.26, 1.44]}, "binding_energy_eV": {"r²SCAN": 405.16, "HSE06": 405.2, "RPBE": 405.12, "PBEsol": 405.31}, "shifts": [{"from": "free NH3's N bonded to 3 H", "eV": {"r²SCAN": -0.36, "HSE06": -0.32, "RPBE": -0.4, "PBEsol": -0.21}, "initial-state_part_in_r²SCAN_eV": 0.7, "final-state_part_in_r²SCAN_eV": -1.06}], "that_shift_in_PySCF": {"eV": {"r²SCAN": -0.34, "CCSD(T)": -0.28}}, "in_r²SCAN": {"bader_charge_without_and_with_the_hole_e": [-1.22, -1.08]}}, {"line": "C 1s", "atom": "C3", "which_is": "C bonded to 2 H and N", "atoms_like_it_with_itself": 1, "bond_lengths_ang": {"H": [1.09, 1.1], "N": [1.26]}, "binding_energy_eV": {"r²SCAN": 291.86, "HSE06": 291.91, "RPBE": 291.76, "PBEsol": 291.87}, "shifts": [{"from": "free CH4's C bonded to 4 H", "eV": {"r²SCAN": 1.02, "HSE06": 1.07, "RPBE": 0.92, "PBEsol": 1.03}, "initial-state_part_in_r²SCAN_eV": 1.62, "final-state_part_in_r²SCAN_eV": -0.6}], "that_shift_in_PySCF": {"eV": {"r²SCAN": 1.02, "CCSD(T)": 1.15}}, "in_r²SCAN": {"bader_charge_without_and_with_the_hole_e": [0.73, -0.45]}}], "agreement_of_the_functionals": {"shifts_whose_sign_they_agree_on": 3, "shifts_whose_sign_they_disagree_on": 0, "their_mean_span": "0.13 eV, or 19% of the shifts' mean size"}, "structure": {"about": "In Å. The atoms with lines are numbered.", "atoms": ["C1 0.00 0.00 0.00", "N2 1.26 -0.70 0.16", "C3 1.38 -1.82 -0.39", "H -0.42 0.20 0.99", "H 0.19 0.97 -0.46", "H -0.74 -0.55 -0.60", "H 0.57 -2.30 -0.98", "H 2.31 -2.37 -0.29"]}, "run_times": ["a molecule's ground state and core hole in PySCF, in r²SCAN, 3 runs (8 atoms): 25 to 53 s each on 16 vCPUs (AMD EPYC).", "a molecule's ground state and core hole in PySCF, in CCSD(T), 3 runs (8 atoms): 52 to 57 s each on 16 vCPUs (AMD EPYC)."]}